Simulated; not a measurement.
{"material": "amorphous SiO₂/largely crystalline HfO₂ with an oxide layer of 50% Ba and 50% Tl, at 10.9×10¹⁴ cations/cm²", "family": "thinner and thicker dipole layers between amorphous silica and largely crystalline hafnia", "design": {"dopant": "Tl", "codopant": "Ba", "share": 50, "cations": 12}, "added_cations_1e14_per_cm2": {"Ba": 5.44, "Tl": 5.44}, "method": "Learned potentials made this structure. NEP89 quenched the two films, and PET-MAD relaxed them, and then, with every mass set to 25 u, melted the middle of the stack at 5000 K, held it at 3200 K for 4.5 ps, cooled it to 1400 K in 9 ps and then to 100 K, and relaxed it. r²SCAN at 500 eV (PAW, Γ point, dipole correction) then relaxed it for up to 12 steps, towards 0.12 eV/Å. Atoms tagged 0 stayed where the potentials put them, and those tagged 2 moved as one body. The undoped stacks' and crystalline oxides' values were calculated beforehand in the DFT code, with the same PAW files. A threshold shift is the vacuum step of a blank, which is the same stack with a layer of HfO₂, less this stack's. The blank's layer has as many cations as this one. What HSE06 adds to the blank is taken from a blank with eight. No cell was tested for whether bonds still join the silica to the hafnia.", "check_against_measurements": "At this dose the method failed its check. With La, Al and Y, mean shifts from the blank were 0.37 V off, where predicting no shift gives 0.29, though the three came out in the measured order. From the stack with no layer, which wasn't the check's zero, they were 0.20 V off. The measured values were interpolated or scaled from other doses, and the other elements and quantities are unchecked at this one. No measured shift was compared for Ba. No measured shift was compared for Tl.", "limits": "There is no silicon channel, gate metal or fixed charge, and the layer was put at the interface by hand. The potentials have no explicit long-range electrostatics. PET-MAD's energies favour large dipoles more than r²SCAN's do, so it probably exaggerates differences between layers. The slab's free faces can set its gap. The melt's height is fixed by an assumed volume for each oxide, which the added thickness mostly repeats.", "note": "This is one small glass. Its step scatters from glass to glass by 0.6 to 1.2 V, depending on the layer, so only the mean of many is a prediction. A state's shares are as the DFT code divides it among the atoms, and another division would give other shares.", "zero_of_the_shifts": "The blank only adds HfO₂ to HfO₂, which should shift nothing, yet its vacuum step lies 0.41 ± 0.05 V from that of the stack with no layer, for an unknown cause. So the zero of these shifts is unsure by about that much, and those from the blank were mostly more negative than the measured ones.", "threshold_shift_of_all_cells_V": {"mean": -1.543, "standard_error": 0.081, "cells": 124, "mean_from_the_stack_with_no_layer": -1.138}, "r2SCAN": {"vacuum_step_hafnia_less_silica_eV": -0.274, "slab_gap_eV": 3.162, "highest_filled_state_shares": {"Si": 0.01, "O": 0.52, "Hf": 0.03, "Tl": 0.43, "Ba": 0.0}, "lowest_empty_state_shares": {"Si": 0.02, "O": 0.34, "Hf": 0.04, "Tl": 0.57, "Ba": 0.03}, "threshold_shift_V": -1.662, "largest_force_left_eV_per_angstrom": 0.628, "dopants": {"Ba": {"effective_coordination_number": 5.43, "oxygen_bond_angstrom": 2.725, "share_of_its_oxygens_on_Si": 0.47, "share_of_its_oxygens_on_Hf": 0.69}, "Tl": {"effective_coordination_number": 2.2, "oxygen_bond_angstrom": 2.476, "share_of_its_oxygens_on_Si": 0.62, "share_of_its_oxygens_on_Hf": 0.38}}, "Si_O_Si_bridges": 41, "oxygens_on_one_Si": 14, "O_O_bonds": 0}, "structure_from_the_learned_potentials": {"cell_angstrom": [10.5, 10.5, 31.0], "elements": "Si O Si Si Si O O Si O O Si O O O O O Si O Si O O O O Si O Si Si O O O O Si O O O Si Si Si O O O Si Si Si Si O Si O O O O O O Si O O Si O O O O O O O O O Si O O Si O O Hf Hf O O O O Hf O Hf O O O O O O O Hf O O O O Hf Hf O O O Hf Hf O O Hf Hf O O O Hf O O O O O O O Hf Hf O Hf O O O O O O O O Hf O Hf O Hf Hf O O Hf O Hf O Hf O Hf Hf O O O Tl Ba Tl Ba Ba Ba O Tl Ba O O O O Ba Tl Tl Tl O O", "tags": "000101000001100001110101011000110100001110110110101011000011010011101011212221211122111211212222122122212211221122212211112211121211211221221111111111111111111111111", "positions_angstrom": [[4.517, 4.554, 6.244], [3.075, 4.313, 6.937], [4.161, 9.939, 6.261], [6.681, 6.455, 11.05], [8.043, 7.101, 6.327], [2.579, 2.035, 11.952], [4.951, 3.144, 5.587], [3.866, 0.668, 8.742], [1.1, 3.578, 8.604], [8.564, 9.489, 8.693], [5.426, 1.963, 6.604], [9.818, 7.09, 9.297], [7.396, 1.139, 12.3], [9.339, 2.092, 8.332], [1.422, 2.11, 6.497], [8.844, 5.83, 5.73], [1.598, 0.598, 7.077], [5.648, 6.744, 12.186], [9.64, 3.112, 14.632], [4.306, 0.778, 10.266], [9.036, 8.365, 6.389], [10.394, 4.16, 15.667], [6.899, 2.22, 7.17], [7.739, 6.239, 15.002], [2.257, 0.732, 8.556], [9.362, 4.601, 19.805], [8.844, 8.305, 9.82], [7.51, 6.721, 7.824], [4.508, 1.939, 7.958], [8.569, 0.456, 6.435], [7.747, 5.226, 11.467], [0.255, 7.157, 10.692], [5.689, 4.797, 7.351], [8.689, 6.029, 16.377], [2.621, 10.382, 6.042], [6.006, 6.187, 8.123], [9.541, 4.578, 6.446], [8.461, 1.982, 6.951], [0.815, 6.361, 16.935], [5.928, 5.831, 9.693], [2.864, 9.797, 12.021], [9.264, 9.726, 7.225], [10.096, 5.287, 16.791], [9.101, 5.184, 12.431], [1.624, 3.633, 7.051], [6.021, 2.945, 13.701], [6.199, 1.352, 13.331], [5.227, 0.574, 5.789], [7.163, 7.694, 15.032], [0.638, 4.596, 6.186], [9.59, 3.427, 10.476], [5.017, 7.252, 7.402], [10.398, 1.722, 14.647], [3.49, 0.736, 11.768], [9.304, 4.631, 8.079], [4.519, 5.859, 5.253], [5.155, 7.275, 5.776], [0.322, 10.137, 7.27], [7.457, 7.8, 10.496], [6.354, 0.488, 14.704], [6.736, 7.377, 5.392], [2.996, 7.323, 14.557], [4.384, 8.617, 5.354], [4.37, 9.854, 7.901], [5.783, 2.859, 16.371], [0.072, 9.504, 17.062], [6.6, 3.48, 15.136], [8.979, 3.137, 5.929], [4.796, 0.821, 12.759], [10.008, 3.449, 8.964], [9.901, 8.615, 11.076], [10.308, 5.966, 11.729], [3.679, 2.929, 24.227], [1.814, 9.193, 21.288], [8.922, 1.518, 23.742], [3.681, 1.557, 25.701], [1.931, 4.047, 23.925], [0.468, 0.424, 21.538], [0.18, 2.933, 24.222], [7.122, 2.375, 21.983], [3.32, 0.661, 19.135], [9.674, 7.861, 19.324], [5.427, 1.519, 23.741], [3.676, 6.817, 25.672], [1.866, 7.636, 20.063], [0.162, 8.152, 22.045], [8.143, 2.973, 15.281], [1.934, 9.304, 23.913], [5.448, 8.165, 21.121], [3.691, 2.915, 22.076], [7.179, 4.378, 25.746], [0.178, 2.919, 22.148], [3.676, 4.375, 25.747], [0.182, 8.187, 24.193], [5.427, 5.525, 25.311], [8.928, 4.044, 23.93], [8.024, 5.514, 19.942], [3.685, 9.613, 25.731], [8.932, 0.263, 25.319], [6.762, 10.491, 19.558], [5.427, 4.045, 23.935], [0.181, 4.377, 25.74], [7.182, 8.184, 24.197], [4.657, 7.945, 18.104], [0.178, 6.817, 25.665], [5.425, 6.772, 23.719], [2.773, 4.527, 15.149], [9.12, 7.153, 21.08], [5.436, 9.302, 23.916], [1.931, 6.777, 23.715], [1.618, 10.022, 19.272], [2.784, 8.04, 17.396], [7.176, 1.559, 25.702], [0.183, 9.615, 25.731], [0.181, 1.558, 25.692], [9.102, 1.661, 21.588], [3.683, 8.185, 24.195], [7.176, 6.817, 25.674], [5.246, 1.559, 21.705], [3.598, 8.234, 22.059], [2.103, 2.246, 19.632], [4.358, 9.427, 19.514], [8.923, 6.774, 23.716], [7.186, 9.614, 25.736], [6.659, 8.54, 19.253], [5.425, 9.213, 16.745], [7.222, 0.646, 17.696], [1.931, 5.525, 25.304], [5.278, 1.607, 19.642], [7.176, 2.931, 24.228], [6.0, 10.225, 21.446], [2.848, 6.194, 16.083], [8.929, 5.525, 25.306], [8.571, 0.363, 20.169], [7.299, 7.807, 21.897], [5.434, 0.263, 25.32], [1.935, 1.521, 23.74], [0.97, 8.256, 18.328], [8.931, 9.302, 23.914], [1.934, 0.263, 25.317], [4.598, 6.138, 17.137], [1.848, 1.916, 21.592], [5.614, 0.74, 16.56], [3.242, 0.41, 21.361], [4.868, 6.697, 19.889], [9.501, 3.75, 13.111], [8.982, 10.057, 13.52], [2.441, 5.64, 21.437], [0.342, 1.373, 11.643], [7.109, 2.758, 10.384], [8.201, 8.609, 17.136], [5.056, 8.566, 13.814], [9.893, 4.541, 18.221], [2.657, 2.255, 14.781], [5.934, 4.516, 18.657], [6.59, 5.093, 15.119], [10.339, 5.439, 20.804], [3.748, 0.932, 17.245], [1.798, 7.094, 10.572], [10.294, 1.402, 18.007], [2.936, 5.27, 12.624], [3.78, 8.185, 10.355], [1.603, 9.489, 14.848], [8.712, 6.06, 13.738], [9.148, 3.009, 20.041]]}, "structure_after_r2SCAN": {"cell_angstrom": [10.5, 10.5, 31.0], "elements": "Si O Si Si Si O O Si O O Si O O O O O Si O Si O O O O Si O Si Si O O O O Si O O O Si Si Si O O O Si Si Si Si O Si O O O O O O Si O O Si O O O O O O O O O Si O O Si O O Hf Hf O O O O Hf O Hf O O O O O O O Hf O O O O Hf Hf O O O Hf Hf O O Hf Hf O O O Hf O O O O O O O Hf Hf O Hf O O O O O O O O Hf O Hf O Hf Hf O O Hf O Hf O Hf O Hf Hf O O O Tl Ba Tl Ba Ba Ba O Tl Ba O O O O Ba Tl Tl Tl O O", "tags": "000101000001100001110101011000110100001110110110101011000011010011101011212221211122111211212222122122212211221122212211112211121211211221221111111111111111111111111", "positions_angstrom": [[4.517, 4.554, 6.244], [3.075, 4.313, 6.937], [4.161, 9.939, 6.261], [6.256, 6.857, 11.072], [8.043, 7.101, 6.327], [2.295, 2.188, 11.36], [4.951, 3.144, 5.587], [3.866, 0.668, 8.742], [1.1, 3.578, 8.604], [8.564, 9.489, 8.693], [5.426, 1.963, 6.604], [9.654, 7.153, 9.74], [7.067, 1.439, 12.861], [9.339, 2.092, 8.332], [1.422, 2.11, 6.497], [8.844, 5.83, 5.73], [1.598, 0.598, 7.077], [5.115, 7.335, 12.016], [8.909, 3.844, 15.209], [4.334, 0.741, 10.254], [9.036, 8.365, 6.389], [9.442, 5.158, 16.028], [6.899, 2.22, 7.17], [6.88, 6.962, 15.304], [2.257, 0.732, 8.556], [8.186, 5.518, 20.158], [8.645, 8.444, 9.939], [7.51, 6.721, 7.824], [4.508, 1.939, 7.958], [8.569, 0.456, 6.435], [7.275, 5.742, 11.794], [-0.125, 7.426, 11.231], [5.689, 4.797, 7.351], [7.682, 6.903, 16.756], [2.621, 10.382, 6.042], [6.006, 6.187, 8.123], [9.541, 4.578, 6.446], [8.461, 1.982, 6.951], [-0.229, 7.249, 17.426], [5.785, 6.012, 9.723], [2.769, 10.065, 12.025], [9.264, 9.726, 7.225], [9.079, 6.173, 17.222], [8.43, 5.818, 12.979], [1.624, 3.633, 7.051], [5.67, 3.428, 13.882], [5.707, 1.791, 13.632], [5.227, 0.574, 5.789], [6.193, 8.367, 15.231], [0.638, 4.596, 6.186], [9.599, 3.461, 10.493], [5.017, 7.252, 7.402], [9.848, 2.609, 15.465], [3.331, 0.998, 11.605], [9.304, 4.631, 8.079], [4.519, 5.859, 5.253], [5.155, 7.275, 5.776], [0.322, 10.137, 7.27], [7.148, 8.089, 10.442], [5.432, 1.012, 15.023], [6.736, 7.377, 5.392], [2.053, 7.584, 14.866], [4.384, 8.617, 5.354], [4.37, 9.854, 7.901], [4.847, 3.531, 16.436], [-0.923, 10.325, 17.318], [5.915, 4.057, 15.372], [8.979, 3.137, 5.929], [4.459, 1.467, 12.693], [10.008, 3.449, 8.964], [9.516, 8.908, 11.298], [9.785, 6.376, 12.337], [2.474, 3.857, 24.574], [0.619, 10.117, 21.641], [7.718, 2.446, 24.089], [2.476, 2.484, 26.049], [0.727, 4.975, 24.272], [-0.708, 1.335, 21.838], [-1.024, 3.86, 24.57], [5.922, 3.308, 22.342], [2.194, 1.57, 19.465], [8.53, 8.794, 19.616], [4.223, 2.446, 24.088], [2.472, 7.744, 26.02], [0.698, 8.529, 20.453], [-1.055, 9.087, 22.378], [7.41, 3.571, 15.841], [0.729, 10.231, 24.26], [4.263, 9.086, 21.52], [2.495, 3.83, 22.418], [5.975, 5.305, 26.093], [-1.011, 3.823, 22.48], [2.471, 5.302, 26.094], [-1.022, 9.115, 24.54], [4.223, 6.453, 25.658], [7.723, 4.972, 24.278], [6.855, 6.441, 20.224], [2.481, 10.541, 26.078], [7.728, 1.19, 25.666], [5.567, 11.374, 19.882], [4.223, 4.972, 24.282], [-1.023, 5.305, 26.087], [5.978, 9.111, 24.545], [3.645, 8.798, 18.489], [-1.026, 7.744, 26.012], [4.22, 7.7, 24.066], [1.793, 5.004, 16.515], [7.937, 8.096, 21.381], [4.232, 10.229, 24.263], [0.727, 7.704, 24.062], [0.516, 10.889, 19.588], [1.744, 8.838, 17.782], [5.972, 2.487, 26.05], [-1.021, 10.542, 26.078], [-1.023, 2.486, 26.04], [7.887, 2.593, 21.935], [2.479, 9.112, 24.542], [5.972, 7.745, 26.021], [4.058, 2.464, 22.058], [2.407, 9.167, 22.416], [0.931, 3.118, 19.952], [3.283, 10.364, 19.824], [7.719, 7.701, 24.063], [5.981, 10.542, 26.084], [5.551, 9.426, 19.544], [4.323, 9.957, 16.982], [5.996, 1.459, 18.001], [0.726, 6.453, 25.651], [4.102, 2.548, 19.998], [5.972, 3.858, 24.575], [4.822, 11.137, 21.784], [1.843, 6.908, 16.648], [7.724, 6.452, 25.653], [7.361, 1.303, 20.509], [6.13, 8.742, 22.24], [4.23, 1.19, 25.667], [0.731, 2.448, 24.087], [-0.131, 9.083, 18.696], [7.727, 10.23, 24.261], [0.73, 1.19, 25.664], [3.684, 7.011, 17.541], [0.662, 2.827, 21.925], [4.496, 1.463, 16.755], [2.069, 1.321, 21.685], [3.72, 7.612, 20.294], [8.685, 4.348, 13.627], [8.542, 10.247, 13.696], [1.29, 6.545, 21.818], [0.223, 1.669, 12.026], [7.145, 3.116, 10.942], [7.1, 9.523, 17.346], [4.038, 8.996, 14.02], [8.797, 5.388, 18.608], [1.885, 3.15, 15.298], [4.784, 5.289, 19.062], [5.897, 5.675, 15.239], [9.148, 6.368, 21.158], [2.651, 1.751, 17.539], [1.428, 7.36, 11.427], [9.184, 2.282, 18.42], [2.158, 5.722, 13.152], [3.291, 8.246, 10.311], [0.885, 10.43, 15.708], [7.979, 6.857, 14.116], [7.915, 3.94, 20.406]]}, "run_times": ["melt and quench of 2 cells with the learned potential PET-MAD, 64 runs (165 atoms): 3,746 to 5,618 s each on 4 vCPUs (AMD EPYC).", "r²SCAN relaxation, 124 runs (165 atoms): 135 to 843 s each on 16 vCPUs (AMD EPYC, Intel Xeon).", "HSE06 single point, 4 runs (165 atoms): 507 to 550 s each on 16 vCPUs (AMD EPYC)."]}